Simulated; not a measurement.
{"formula": "MoPt", "space_group": "Pmma", "property": "relaxed structure and ground state", "method": {"name": "HSEsol", "program": "dft", "in_general": "The crystal is relaxed with density functional theory in a plane-wave PAW code, using HSEsol, a hybrid of PBEsol with a quarter of exact exchange at short range, with spin. DFT starts from a learned potential's guess (PET-MAD or PET-OMat) where that lies near the starting structure, and from the starting structure too where the guess goes far. A few collinear magnetic orders are tried wherever a moment survives, and the relaxation keeps the starting symmetry unless such an order lowers it. All this is at 0 K, for perfectly ordered crystals, without zero-point energy, spin–orbit coupling, a Hubbard U or long-range dispersion forces. Here r²SCAN relaxes each crystal first and searches its magnetic orders. HSEsol then relaxes it again on a coarser k-mesh, and its energy is corrected to the usual mesh by the change that r²SCAN shows between the two. In HSE06, where we tested it, that leaves an error of about 2 meV per atom in an insulator, and up to 20 in a metal. Where both functionals give a crystal no moments and a gap of over 0.15 eV, and r²SCAN shows that the coarser mesh displaces its structure, that is corrected in the same way.", "caveats": ["HSEsol keeps HSE06's screening length, which HSE06's authors chose partly by its agreement with 13 solids' measured band gaps."]}, "notes": ["HSEsol began from r²SCAN's result, and ran on a coarser k-mesh. Its energy is corrected to the usual mesh by the change that r²SCAN shows between the two, which in a metal leaves it uncertain by 5 to 20 meV per atom."], "structure": {"cell": {"a": 4.421, "b": 2.693, "c": 4.911}, "sites": [["Mo", "2e", 0.25, 0, 0.1618], ["Pt", "2f", 0.25, 0.5, 0.6622]], "relaxed_in": "HSEsol", "starting_structure": "a calculated one from the Materials Project", "before_relaxation": {"space_group": "Pmma", "cell": {"a": 4.477, "b": 2.734, "c": 4.958}, "sites": [["Mo", "2e", 0.25, 0, 0.1618], ["Pt", "2f", 0.25, 0.5, 0.6627]]}}, "values": {"volume_Å3_per_atom": 14.62, "density_g_per_cm3": 16.53, "formation_energy_eV_per_atom": -0.375, "band_gap_eV": 0.0, "magnetic_order": "none"}, "notes_on_the_results": {"notes": ["Relaxed MoPt: space group Pmma, 4 atoms in the primitive cell, 14.62 Å³ per atom, 16.53 g/cm³", "Neighbours: Mo has 4 Mo (2 at 2.69 and 2 at 2.72 Å) and 8 Pt (4 at 2.73 and 4 at 2.80 Å) [anticuboctahedron]. Pt has 4 Pt (2 at 2.69 and 2 at 2.72 Å) and 8 Mo (4 at 2.73 and 4 at 2.80 Å) [anticuboctahedron].", "Formation energy: −0.375 eV per atom, from bcc Mo (space group Im-3m) and fcc Pt (space group Fm-3m, ferromagnetic in the lowest state that our search found in HSEsol, unlike the real metal).", "Magnetism: no moments. No lower state with moments came from a search in r²SCAN, or from a start with high spins in HSEsol.", "r²SCAN had relaxed the crystal to 15.12 Å³ per atom.", "Band gap (HSEsol): none, so it is a metal."]}, "run_times": {"this_calculation": ["r²SCAN single point, 14 runs: from 4 s (4 atoms, 144 k-points, spin-polarised) to 37 s (8 atoms, 264 k-points, spin-polarised, light settings) on 4 vCPUs, summing to 2.5 min.", "r²SCAN relaxation, 2 runs (4 atoms, 6 steps): 7 s (600 k-points) and 38 s (3,520 k-points) on 4 vCPUs.", "HSEsol single point, 3 runs (4 atoms, 432 k-points): from 50 s to 2.0 min (spin-polarised) on 16 vCPUs (AMD EPYC), summing to 4.9 min.", "HSEsol relaxation (4 atoms, 432 k-points, 6 steps): 7.2 min on 16 vCPUs (AMD EPYC).", "Together these used 3.4 vCPU-hours."]}}